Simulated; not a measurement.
{"formula": "CuGaTeS", "space_group": "Cc", "property": "point defect", "of": {"defect": "S on Te's site"}, "method": {"name": "r²SCAN supercell at one k-point, searched from several starting structures in PBEsol, corrected for its size, and set against HSE06's band edges", "program": "VASP 6.6.1, with our DFT code for the band edges and the permittivity, and pydefect 0.10.1 for the correction"}, "notes": ["Charges from +2 to −2 were calculated, in a supercell of 48 atoms whose images lie 10.6 Å apart. There, at one mean-value k-point, away from Γ, VASP relaxed 17 defect structures with PBEsol, and then, with r²SCAN, the best at each charge that the defect held. A relaxation stops, often at its first step in the second functional, once it is predicted to gain under 4 meV more in the first or 8 meV in the second, and that gain is counted. One that runs out of steps may have up to 50 meV left. The size correction (after Kumagai and Oba) uses a static permittivity of 11.8 to 12.9 by axis.", "An electron that might trap itself beside it wasn't sought. Only the nearest neighbours are listed, so longer bonds may be left out.", "The remaining notes are on the crystal's structure and ground state.", "r²SCAN puts Cu's and Ag's filled d levels too high, so such a compound's gap is typically 0.6 to 1.1 eV too narrow, and can close."], "caution": "Some of these results are doubtful; see the notes after them.", "structure": {"cell": {"a": 8.021, "b": 8.025, "c": 6.854, "beta": 124.91}, "sites": [["Cu", "4a", 0, 0.1517, 0], ["Ga", "4a", 0.0433, 0.3916, 0.4996], ["Te", "4a", 0.1456, 0.1189, 0.7502], ["S", "4a", 0.1524, 0.3752, 0.2495]], "relaxed_in": "r²SCAN", "starting_structure": "a calculated one from the Open Quantum Materials Database"}, "values": {"host_band_gap_eV": 1.62, "stable_charges": [0], "transition_levels": [], "formation_energy_with_fermi_level_at_valence_band_top_eV": {"0": 0.2, "-1": 2.18, "-2": 4.0}, "formation_energy_with_fermi_level_in_mid_gap_eV": 0.2, "growth_for_these_energies": {"favours_the_defect": "most", "chemical_potentials_from_elements_at_0_K_eV": {"S": -0.73, "Te": 0.0}, "in_equilibrium_with": ["the phases into which the crystal would decompose, in its place", "solid CuGaS₂ from the Materials Project", "solid CuGaTe₂ from the Materials Project"]}}, "ground_state": {"method": "r²SCAN", "program": "our DFT code", "energy_above_hull_meV_per_atom": 40, "magnetic_order": "none"}, "notes_on_the_results": {"notes": ["Aligned by the mean electrostatic potential, HSE06's valence-band top lies 0.53 eV below r²SCAN's, and its conduction-band bottom 0.17 eV above r²SCAN's, whose gap is 0.92 eV with the supercell's settings. These values leave out spin–orbit coupling, which narrows the ground state's gap by 0.03 eV. Unless it is said below, a deep level stays put while those edges move, so its depth changes by that edge's shift.", "The defect is neutral at every Fermi level, with no level in the gap. No negative state was found to be stable in the gap (though the crossing (0/−1) lies only 0.35 eV inside the conduction band).", "At a charge of 0, it has 2 Cu at 2.33 to 2.38 Å and 2 Ga at 2.38 Å, where Te had 2 Cu at 2.59 Å and 2 Ga at 2.61 Å.", "At a charge of −2 it or the atoms near it can rearrange, but the best such structure that was found misses being stable by 0.55 eV where it comes nearest: it has 2 Cu at 2.27 to 2.30 Å and 2 Ga at 2.28 to 2.66 Å, where Te had 2 Cu at 2.59 Å and 2 Ga at 2.61 Å, and lies 0.3 Å off the site, and one Ga atom has moved 1.2 Å off its site.", "These energies put the crystal 40 meV per atom above its competing phases of other formulas, so it is taken as level with them, which narrows the chemical potentials' range or fixes them."], "on_the_method": {"known_error": "This sort of defect wasn't checked systematically, but donors' levels deeper than 0.1 eV were 0.4 eV from measured ones on average, and anion vacancies' 0.6 eV; formation energies were 0.5 eV off for Schottky and Frenkel pairs, nearly all in halides, and a like calculation of neutral oxygen vacancies was 0.8 eV off."}}, "run_times": {"this_property": ["Our DFT code, r²SCAN single point (8 atoms, 60 k-points): 13 s on 4 vCPUs (AMD EPYC).", "Our DFT code, HSE06 single point with band energies (8 atoms, 80 k-points, bands at 4 k-points): 2.7 min on 16 vCPUs (AMD EPYC).", "Our DFT code, r²SCAN single point with band energies (8 atoms, 5×5×5 k-mesh, bands at 4 k-points): 18 s on 4 vCPUs (AMD EPYC).", "Our DFT code, r²SCAN DFPT Γ-point phonons, permittivity and Born charges with their ground state (8 atoms, 128 k-points, further k-points of its own for the field's response): 3.0 min on 16 vCPUs (AMD EPYC).", "pydefect, finite-size charge corrections, 15 runs: 2 to 3 s each on 4 vCPUs (AMD EPYC), summing to 35 s.", "Its runs, timed or not, include those on the perfect crystal, and any on an element, but not those behind its hull of competing phases."]}}